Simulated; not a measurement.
{"formula": "Mn2Au8In", "space_group": "C2/m", "property": "relaxed structure and formation energy", "method": {"name": "r²SCAN", "program": "dft", "known_error": "On magnetic metals in our tests, it missed measured formation enthalpies by 0.08 eV per atom and volumes by 2% on average. Its competing phases and elements may have used any of our builds. Put on one zero, their energies agreed within 0.13 meV per atom in nine of ten, but about one magnetic run in fifty ended in another state."}, "notes": ["A learned potential took the relaxation's first steps, and DFT finished it. No distortion of lower symmetry was looked for, except any that an order of spins or orbitals brings, so the crystal may be unstable against one.", "The values with spin–orbit coupling rest on a further run, with no atom moved and the spins started along c. All the others leave it out.", "The hull is built from a list of measured and predicted phases of these elements, in the same method. Most of those were relaxed by a learned potential and then loosely by DFT, which in a few left the potential's cell as it was.", "In our tests the cohesive energies of 22 transition metals missed by 0.4 eV per atom on average, and a compound carries its elements' errors in proportion.", "The states at the Fermi level are averaged over about 0.1 eV.", "A label such as Au1 counts that element's sites, in the structure's order.", "The formation energy is relative to antiferromagnetic δ-Mn (lower in r²SCAN than its usual form), fcc Au and tetragonal In.", "Our list of phases has no other structure of this formula, so none was compared.", "r²SCAN can give a metal moments that are too large, or that the real one lacks, and can choose the wrong order."], "caution": "Some of these results are doubtful; see the notes after them.", "values": {"formation_energy_eV_per_atom": -0.203, "energy_above_hull_meV_per_atom": 25, "cohesive_energy_eV_per_atom": 3.5, "band_gap_eV": 0.0, "states_at_fermi_level_per_eV_per_atom": 0.27, "unenhanced_sommerfeld_coefficient_mJ_per_K2_per_mol_of_atoms": 0.64, "density_g_per_cm3": 15.56, "volume_Å3_per_atom": 17.46, "magnetic_order": "antiferromagnetic", "kind_of_order_is_decided_in_this_method": true, "net_moment_μB_per_formula_unit": 0.0, "formation_energy_with_spin_orbit_eV_per_atom": -0.209, "band_gap_with_spin_orbit_eV": 0.0, "states_at_fermi_level_with_spin_orbit_per_eV_per_atom": 0.29, "dimensions_of_bonding": 3, "is_polar": false, "nearest_neighbours_Å": {"Mn–Au": 2.8, "Au–In": 2.91}, "neighbours": {"Mn": "10 Au at 2.80 to 2.89 Å and 2 Mn at 3.05 Å [cuboctahedron]", "Au1": "3 Mn (2 at 2.80 and 1 at 2.84 Å), 8 Au at 2.86 to 3.21 Å and 1 In at 2.93 Å [cuboctahedron]", "Au2": "3 Mn (1 at 2.84 and 2 at 2.89 Å), 8 Au at 2.86 to 2.95 Å and 1 In at 2.91 Å [cuboctahedron]", "Au3": "3 Mn at 2.82 Å, 7 Au at 2.86 to 3.04 Å and 2 In at 2.99 Å [cuboctahedron]", "Au4": "1 Mn at 2.82 Å, 9 Au at 2.85 to 3.04 Å and 2 In at 2.96 Å [cuboctahedron]", "In": "12 Au at 2.91 to 2.99 Å [cuboctahedron]"}, "lowest_mixture_of_other_formulas": [{"formula": "MnAu4", "space_group": "I4/m", "share_of_atoms": 0.682, "formation_energy_eV_per_atom": -0.199, "structure_is_from": "the Materials Project"}, {"formula": "AuIn", "space_group": "Cmcm", "share_of_atoms": 0.182, "formation_energy_eV_per_atom": -0.28, "structure_is_from": "our own calculations"}, {"formula": "MnAu2", "space_group": "I4/mmm", "share_of_atoms": 0.136, "formation_energy_eV_per_atom": -0.299, "structure_is_from": "the Materials Project"}], "energy_above_that_mixture_meV_per_atom": 25}, "structure": {"cell": {"a": 14.782, "b": 4.14, "c": 6.552, "beta": 106.66}, "sites": [["Mn", "4i", 0.276, 0, 0.3557], ["Au", "4i", 0.1013, 0, 0.4562], ["Au", "4i", 0.182, 0, 0.9116], ["Au", "4i", 0.3554, 0, 0.8011], ["Au", "4i", 0.4537, 0, 0.277], ["In", "2a", 0, 0, 0]], "relaxed_in": "r²SCAN", "before_relaxation": {"source": "a calculated one from the Alexandria database", "space_group": "C2/m", "cell": {"a": 14.713, "b": 4.21, "c": 6.703, "beta": 108.54}, "sites": [["Mn", "4i", 0.2772, 0, 0.3532], ["Au", "4i", 0.1019, 0, 0.4596], ["Au", "4i", 0.1818, 0, 0.9133], ["Au", "4i", 0.3521, 0, 0.7916], ["Au", "4i", 0.455, 0, 0.2738], ["In", "2a", 0, 0, 0]]}}, "notes_on_the_results": {"notes": ["Against the structure on which the magnetic orders were first compared, the lowest one's relaxation strains the crystal by up to 1.7% and shifts atoms by up to 0.05 Å."]}, "run_times": {"relaxation_and_ground_state": ["The learned potential PET-OMat, first guess at the structure, which DFT may not use (11 atoms): 13 s on 4 vCPUs (AMD EPYC).", "r²SCAN single point (11 atoms, 60 k-points, spin-polarised): 19 s on 4 vCPUs (AMD EPYC).", "r²SCAN single point, 20 runs (spin-polarised): from 12 s (11 atoms, 288 k-points, light settings) to 63 s (44 atoms, 60 k-points, light settings) on 16 vCPUs (AMD EPYC), summing to 10 min.", "r²SCAN relaxation, 3 runs (spin-polarised): from 25 s (11 atoms, 225 k-points, 5 steps) to 51 s (22 atoms, 135 k-points, 5 steps) on 16 vCPUs (AMD EPYC), summing to 2.0 min.", "r²SCAN single point with band energies (22 atoms, 225 k-points, bands at 180 k-points, spin-polarised): 99 s on 16 vCPUs (AMD EPYC).", "r²SCAN single point with density of states (22 atoms, 60 k-points, 480-point k-mesh for the density of states, spin-polarised): 58 s on 16 vCPUs (AMD EPYC).", "r²SCAN+SOC single point with density of states (22 atoms, 60 k-points, 480-point k-mesh for the density of states): 3.5 min on 16 vCPUs (Intel Xeon).", "Together these used 4.9 vCPU-hours."]}}